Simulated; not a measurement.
{"formula": "La3Zn2Ga", "space_group": "Cmmm", "property": "plasma frequency and Fermi velocity", "method": {"name": "r²SCAN", "program": "Our DFT code and BoltzTraP2 26.3.1", "known_error": "In our tests on 28 metals, its plasma frequencies missed the measured ones by 13% in the median and were mostly too high, most of all in the magnets Fe and FeSn, at 1.7 and 2.6 times the measured."}, "notes": ["BoltzTraP2 interpolated the bands from 513 irreducible k-points. The sums over the Fermi surface are at 300 K, without spin–orbit coupling. The plasma frequency is Drude's, unscreened. All electrons are taken to have one mean free path λ, which isn't calculated. Correlations that make electrons heavier are left out."], "values": {"plasma_frequency_eV": 3.51, "rms_fermi_velocity_1e5_m_per_s": 3.29, "resistivity_times_mean_free_path_1e-16_ohm_m2": 16.0, "lowest_plasma_frequency_eV": 3.09, "highest_plasma_frequency_eV": 3.75, "resistivity_times_mean_free_path_along_best_axis_1e-16_ohm_m2": 13.6, "resistivity_times_mean_free_path_along_worst_axis_1e-16_ohm_m2": 21.8}, "structure": {"cell": {"a": 5.325, "b": 15.958, "c": 3.763}, "sites": [["La", "2a", 0, 0, 0], ["La", "4i", 0, 0.3354, 0], ["Zn", "4j", 0, 0.1711, 0.5], ["Ga", "2c", 0.5, 0, 0.5]], "relaxed_in": "r²SCAN", "starting_structure": "a calculated one from the Alexandria database"}, "ground_state": {"method": "r²SCAN", "program": "our DFT code", "energy_above_hull_meV_per_atom": 28, "magnetic_order": "none"}, "repeats": [{"of": "a sum over the Fermi surface", "report": ["Fermi surface at 300 K, on the structure that our DFT code relaxed, by BoltzTraP2 on VASP's bands in r²SCAN without spin–orbit coupling.", "The plasma frequency is 3.74 eV along c, 3.64 along a and 3.08 along b, with a root mean square of 3.50. The root-mean-square velocity is 3.29 × 10⁵ m/s. On its own k-mesh and at 300 K, this sum has 1.15 states per eV and atom at the Fermi level.", "With one mean free path for all electrons, the resistivity times that path is 13.7 × 10⁻¹⁶ Ω m² along c, 14.8 along a and 22.0 along b, with a harmonic mean of 16.1.", "Each run chooses its own uniform k-mesh, which here has 3,264 points, so part of any difference from another run may be the mesh's."], "run_times": {"this_calculation": ["BoltzTraP2, band interpolation and Boltzmann transport, 3 runs (6 atoms, 7 bands): from 6 s (85 irreducible k-points) to 11 s (513 irreducible k-points) on 4 vCPUs (Intel Xeon), summing to 26 s."]}}], "notes_on_the_results": {"notes": ["The plasma frequency is 3.75 eV along c, 3.64 along a and 3.09 along b, with a root mean square of 3.51. On their own k-mesh, these sums have 1.16 states per eV and atom at the Fermi level.", "The resistivity times λ is 13.6 × 10⁻¹⁶ Ω m² along c, 14.7 along a and 21.8 along b, with a harmonic mean of 16.0."]}, "run_times": {"this_property": ["Our DFT code, r²SCAN single point with band energies (6 atoms, 288 k-points, bands at 85 k-points): 11 s on 4 vCPUs (AMD EPYC).", "Our DFT code, r²SCAN single point with band energies, 4 runs (6 atoms, 288 k-points): from 10 s (bands at 224 k-points) to 16 s (bands at 320 k-points) on 16 vCPUs (AMD EPYC), summing to 50 s.", "BoltzTraP2, band interpolation and Boltzmann transport, 3 runs (6 atoms, 7 bands): from 7 s (224 irreducible k-points) to 10 s (513 irreducible k-points) on 4 vCPUs (Intel Xeon), summing to 25 s.", "Together these used 16 vCPU-minutes."]}}